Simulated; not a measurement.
{"guest": "C", "face": "CoSi(100)", "about": "C in place of Si, from the face inwards. That bears on whether it gathers at the face of a growing film of CoSi, or is buried in it. The face was cut from the crystal with a = 4.42 Å, with Co and Si outermost. In r²SCAN+rVV10 a thinner clean slab has a lower magnetic state, which isn't used.", "method": "Plane-wave PAW DFT in VASP 6.6.1, with its usual datasets at 450 eV. rev-vdW-DF2 made the structures, from the proposals of the learned potential PET-MAD. RPBE, BEEF-vdW and r²SCAN+rVV10 are single points on those, with all lengths scaled to each one's own lattice. The face is an ideal one, in a small cell with no other defect, and energies are electronic unless they say otherwise. The slab is Co40Si40, 9.7 Å thick with its lowest 24 atoms held, in a cell of 0.78 nm² by 23.3 Å. Its k-mesh is 3×3 for structures and 4×4 shifted for energies, which are extrapolated from a Gaussian smearing of 0.2 eV, and have a dipole correction. The slab's runs have no spin, and each state was tested for a magnet from one start in rev-vdW-DF2. Against rev-vdW-DF2's, lengths are +0.9% in RPBE, +0.3% in BEEF-vdW, -0.9% in r²SCAN+rVV10. The guest is counted from CH4 less 2 H2, in the gas, and the atom that it replaces from solid Si, which needn't be in equilibrium with this compound.", "search": "One Si atom was replaced in each of 4 of its planes. At each site, PET-MAD relaxed 32 starts up to 1.5 Å off the site, and DFT the lowest one or two that stayed within 2.4 Å of it and left the other atoms on theirs. Any structure in which whole planes of the film had slid was set aside, even if lower, since these values are for the unfaulted film. The guest may be lower between the atoms, on top of the face, or where a neighbour has filled the site, none of which is sought here, and nor is any barrier.", "known_errors": ["Our check against measurements, mostly quoted ones, had only lone atoms in pure metals, with no halogen and only two on a lattice site. It added the interstitials' zero-point energies. For the deepest H's energy against the enthalpy of solution in the bulk, in 14 cases (H), rev-vdW-DF2 was off by a mean 0.11 eV (24% of their mean size), and by 21% in the changes between them, which met our mark. The first figure is 42% in RPBE, 52% in BEEF-vdW and 23% in r²SCAN+rVV10. For the face's state against the deepest, beside the enthalpy of segregation, in 15 cases (C, S, Si and H), rev-vdW-DF2 was off by a mean 0.29 eV (23% of their mean size), and by 56% in the changes between them, which missed our mark. The first figure is 25% in RPBE, 25% in BEEF-vdW and 30% in r²SCAN+rVV10. Those on a lattice site were off by 0.70 eV (50%) and 0.75 eV (79%), against measurements that we had marked beforehand as weak.", "In random samples, the differences between a case's states and tops moved by a mean 0.01 eV (1% of their mean size) and at most 0.10 eV, in 174 cases, with two more k-points each way in rev-vdW-DF2. Lone atoms' formation energies then moved by a mean 0.01 eV (1% of their mean size) and at most 0.14 eV, in 171 cases. The Bader charges' grid wasn't tested.", "Our DFT code, a second code with its own datasets, differed on the energies between states and tops by a mean 0.02 eV (1% of their mean size) and at most 0.14 eV, in 122 cases, and in r²SCAN+rVV10 by a mean 0.02 eV (1% of their mean size) and at most 0.15 eV, in 122 cases. It didn't repeat the formation energies.", "On lattice sites, a larger slab moved those differences in rev-vdW-DF2 by a mean 0.11 eV (13% of their mean size) and at most 0.53 eV, in 18 cases, and the formation energies by a mean 0.09 eV (5% of their mean size) and at most 0.59 eV, in 20 cases.", "Between the atoms, a larger slab moved those differences in rev-vdW-DF2 by a mean 0.08 eV (4% of their mean size) and at most 0.37 eV, in 9 cases, and the formation energies by a mean 0.05 eV (4% of their mean size) and at most 0.20 eV, in 9 cases.", "With three times the starts, on the same potential, 1 of 119 states and 1 of 15 tops were new or over 0.05 eV lower."], "sites": [{"site_under_the_outermost_atoms_Å": 0.0, "the_guest_lies": "in the site", "formation_energy_eV": {"rev-vdW-DF2": 3.52, "RPBE": 3.85, "BEEF-vdW": 3.65, "r²SCAN+rVV10": 3.87, "range": "0.35 eV, 9% of their mean size", "signs": "agree"}, "energy_over_that_at_4.4_Å_eV": {"rev-vdW-DF2": -1.18, "RPBE": -1.31, "BEEF-vdW": -1.37, "r²SCAN+rVV10": -1.37, "range": "0.19 eV, 15% of their mean size", "signs": "agree"}, "in_rev-vdW-DF2": {"move_off_the_site_Å": 0.59, "height_over_the_clean_face's_outermost_atoms_Å": -0.41, "nearest_neighbours_Å": {"Co": [1.87, 1.91, 1.94, 1.96]}, "bader_charge_e": -0.75, "largest_move_of_a_film_atom_Å": 0.46, "it_and_its_neighbours_Å": "C 0.00 0.00 -0.41; Co -1.80 0.03 -0.91; Co -0.27 1.87 -0.10; Co 0.50 -0.78 -2.12; Co -0.34 -1.91 -0.13"}}, {"site_under_the_outermost_atoms_Å": 0.6, "the_guest_lies": "beside or over the vacancy, rather than in it", "formation_energy_eV": {"rev-vdW-DF2": 3.97, "RPBE": 4.32, "BEEF-vdW": 4.12, "r²SCAN+rVV10": 4.32, "range": "0.35 eV, 8% of their mean size", "signs": "agree"}, "energy_over_that_at_4.4_Å_eV": {"rev-vdW-DF2": -0.73, "RPBE": -0.84, "BEEF-vdW": -0.89, "r²SCAN+rVV10": -0.92, "range": "0.19 eV, 22% of their mean size", "signs": "agree"}, "in_rev-vdW-DF2": {"move_off_the_site_Å": 0.88, "height_over_the_clean_face's_outermost_atoms_Å": -0.13, "nearest_neighbours_Å": {"Co": [1.84, 1.86, 1.91], "Si": [2.04]}, "bader_charge_e": -0.92, "largest_move_of_a_film_atom_Å": 0.53, "it_and_its_neighbours_Å": "C 0.00 0.00 -0.13; Co -1.68 0.75 -0.06; Co 0.90 -1.47 -0.85; Co 1.77 0.71 -0.21; Si -1.32 -1.55 0.04"}}, {"site_under_the_outermost_atoms_Å": 3.0, "the_guest_lies": "beside or over the vacancy, rather than in it", "formation_energy_eV": {"rev-vdW-DF2": 4.66, "RPBE": 5.04, "BEEF-vdW": 4.93, "r²SCAN+rVV10": 5.13, "range": "0.47 eV, 10% of their mean size", "signs": "agree"}, "energy_over_that_at_4.4_Å_eV": {"rev-vdW-DF2": -0.04, "RPBE": -0.12, "BEEF-vdW": -0.09, "r²SCAN+rVV10": -0.11, "range": "0.08 eV, of values near zero", "signs": "agree"}, "in_rev-vdW-DF2": {"move_off_the_site_Å": 0.91, "height_over_the_clean_face's_outermost_atoms_Å": -2.3, "nearest_neighbours_Å": {"Co": [1.81, 1.86, 1.87], "Si": [2.21]}, "bader_charge_e": -0.79, "largest_move_of_a_film_atom_Å": 0.29, "it_and_its_neighbours_Å": "C 0.00 0.00 -2.30; Co 0.37 1.24 -1.03; Co -1.80 0.46 -2.16; Co -0.49 -1.67 -2.97; Si -0.50 -0.97 -0.38"}}, {"site_under_the_outermost_atoms_Å": 4.4, "the_guest_lies": "in the site", "formation_energy_eV": {"rev-vdW-DF2": 4.7, "RPBE": 5.16, "BEEF-vdW": 5.01, "r²SCAN+rVV10": 5.23, "range": "0.53 eV, 11% of their mean size", "signs": "agree"}, "in_rev-vdW-DF2": {"move_off_the_site_Å": 0.25, "height_over_the_clean_face's_outermost_atoms_Å": -4.49, "nearest_neighbours_Å": {"Co": [2.0, 2.0, 2.04, 2.05]}, "bader_charge_e": -0.67, "largest_move_of_a_film_atom_Å": 0.51, "it_and_its_neighbours_Å": "C 0.00 0.00 -4.49; Co -1.86 0.21 -5.20; Co -0.68 -1.88 -4.35; Co 0.21 -0.65 -6.41; Co 1.19 1.21 -3.34"}}], "doubts": ["Some of these results are doubtful; see the notes after them."], "notes_on_the_results": {"doubts": ["The clean slab may be a magnet, as its test with spin gave no usable energy."]}, "run_times": ["rev-vdW-DF2 single points on a crystal at several volumes in VASP, 2 runs (2 to 8 atoms): 395 to 525 s each on 16 vCPUs (AMD EPYC).", "RPBE single points on a crystal at several volumes in VASP, 2 runs (2 to 8 atoms): 23 to 93 s each on 16 vCPUs (AMD EPYC).", "BEEF-vdW single points on a crystal at several volumes in VASP, 2 runs (2 to 8 atoms): 395 to 598 s each on 16 vCPUs (AMD EPYC).", "r²SCAN+rVV10 single points on a crystal at several volumes in VASP, 2 runs (2 to 8 atoms): 354 to 367 s each on 16 vCPUs (AMD EPYC).", "a search with the learned potential PET-MAD, 5 runs (80 atoms): 55 to 129 s each on 16 vCPUs (AMD EPYC, Intel Xeon).", "rev-vdW-DF2 relaxation of a slab in VASP, with the learned potential PET-MAD choosing the steps, 9 runs (80 atoms): 800 to 2,235 s each on 16 vCPUs (AMD EPYC, Intel Xeon).", "rev-vdW-DF2 single point on a slab in VASP, with Bader's charges by critic2, 7 runs (80 atoms): 583 to 1,100 s each on 16 vCPUs (AMD EPYC, Intel Xeon).", "RPBE, BEEF-vdW and r²SCAN+rVV10 single points on a slab in VASP, 5 runs (80 atoms): 2,099 to 4,335 s each on 16 vCPUs (AMD EPYC).", "rev-vdW-DF2 test for spin in VASP, 5 runs (80 atoms): 2,919 to 7,568 s each on 16 vCPUs (AMD EPYC).", "rev-vdW-DF2 relaxation of a molecule, and its single points in four functionals, in VASP, 2 runs (2 to 5 atoms): 132 to 153 s each on 16 vCPUs (AMD EPYC)."]}